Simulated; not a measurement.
{"formula": "C", "space_group": "Fd-3m", "property": "point defect", "of": {"defect": "Br on C's site"}, "method": {"name": "HSE06 supercell at one k-point, with the atoms relaxed from where r²SCAN left them after a search in PBEsol, and corrected for its size, with r²SCAN's changes of energy in a larger supercell of 280 atoms", "program": "VASP 6.6.1, with our DFT code for the band gap and the permittivities, and pydefect 0.10.1 for the correction", "known_error": "This sort of defect wasn't checked systematically, but donors' levels deeper than 0.1 eV were 0.3 eV from measured ones on average, and anion vacancies' 0.5 eV; those tests had no larger supercell and no relaxation in the hybrid. This method failed a later check on impurities of many sorts, though it would have passed without the cases in Ge. It missed 11 of 52 measured levels, and we allowed at most a fifth. With each missed one put at a band edge, it was off by 17% of the gap on average, and a guess of mid-gap by 24%. That leaves out 54 more, which it hadn't settled or hadn't been run for. Of the 33 in hosts other than Ge it missed 2, and was off by 9%, against that guess's 24%."}, "notes": ["Each charge's spin was chosen at a k-point that splits degenerate levels, and in PBEsol unless another came close there, so a higher one may be the true one. Only the nearest neighbours are listed, so longer bonds may be left out.", "The remaining notes are on the crystal's structure and ground state.", "A real form can lie above another if it is made at high pressure or temperature. DFT can also misrank two forms, as r²SCAN puts rutile above anatase, and hcp Co above bcc.", "The gap in r²SCAN is typically 20 to 30% too narrow, by our tests."], "caution": "Some of these results are doubtful; see the notes after them.", "structure": {"origin_choice": 2, "cell": {"a": 3.56}, "sites": [["C", "8a", 0.125, 0.125, 0.125]], "relaxed_in": "r²SCAN", "starting_structure": "a measured one from the Crystallography Open Database"}, "values": {"host_band_gap_eV": 5.3, "stable_charges": [3, 2, 1, 0, -1], "transition_levels": [{"charges": "+3/+2", "above_valence_band_eV": 0.4, "below_conduction_band_eV": 4.91}, {"charges": "+2/+1", "above_valence_band_eV": 1.55, "below_conduction_band_eV": 3.75}, {"charges": "+1/0", "above_valence_band_eV": 3.05, "below_conduction_band_eV": 2.25}, {"charges": "0/-1", "above_valence_band_eV": 4.23, "below_conduction_band_eV": 1.07}], "capture_of_a_carrier": {"charge_before": 0, "captures": "hole", "zero_phonon_line_eV": 3.05, "relaxation_energy_eV": 0.61, "mean_phonon_energy_meV": 77, "huang_rhys_factor": 8.0, "classical_barrier_to_nonradiative_capture_eV": 2.44, "emission_peak_if_radiative_eV": 2.44, "emission_width_at_300_K_eV": 0.54}}, "ground_state": {"method": "r²SCAN", "program": "our DFT code", "energy_above_hull_meV_per_atom": 113, "magnetic_order": "none"}, "notes_on_the_results": {"notes": ["Charges from +3 to −3 were calculated, in a supercell of 128 atoms whose images lie 10.1 Å apart. There, at one mean-value k-point, away from Γ, VASP relaxed 25 defect structures with PBEsol, and then, with r²SCAN, the best at each charge that the defect held. A relaxation stops, often at its first step in the second functional, once it is predicted to gain under 4 meV more in the first or 8 meV in the second, and that gain is counted. One that runs out of steps may have up to 50 meV left. The size correction (after Kumagai and Oba) uses a static permittivity of 5.8.", "VASP then relaxed the perfect cell and seven of the defect's structures in HSE06, on the same lattice. The perfect cell's atoms hardly moved. The valence-band top is the perfect cell's highest level, moved by r²SCAN's step from its k-point to the true top, and the gap of 5.3 eV is HSE06's by our DFT code.", "With r²SCAN, VASP also relaxed the states that are stable or nearly so in a larger supercell, of 280 atoms whose images lie 12.8 Å apart, and corrected them likewise. That changed their energies by −0.23 eV at +3, −0.13 eV at +2, −0.11 eV at +1, −0.11 eV at 0, −0.31 eV at −1 and −0.56 eV at −2. HSE06 wasn't run in that cell, and its energies at those charges are given the same changes. A still larger cell might move a level by up to as much again, either way.", "As the Fermi level rises through the gap, the defect's charge goes from +3 to +2, then +1, then 0, then −1. (+3/+2) lies 0.40 eV above the valence-band top and 4.91 eV below the conduction-band bottom. (+2/+1) lies 1.55 eV above the valence-band top and 3.75 eV below the conduction-band bottom. (+1/0) lies 3.05 eV above the valence-band top and 2.25 eV below the conduction-band bottom. (0/−1) lies 4.23 eV above the valence-band top and 1.07 eV below the conduction-band bottom.", "Counting from the valence-band top, the study from r²SCAN's energies, in the same gap, has (+3/+2) at 0.38 eV; (+2/+1) at 1.60 eV; (+1/0) at 3.05 eV; (0/−1) at 4.11 eV.", "At a charge of +3, it has 4 C at 1.83 Å, where C had 4 C at 1.54 Å. At a charge of +2, with one unpaired electron and 76% of the atoms' spin on two C and one Br, it has 4 C at 1.82 to 1.88 Å, where C had 4 C at 1.54 Å. At a charge of +1, it has 4 C at 1.83 to 1.94 Å, where C had 4 C at 1.54 Å, and lies 0.3 Å off the site. At a charge of 0, with one unpaired electron and 73% of the atoms' spin on one C and one Br, it has 4 C at 1.84 to 2.06 Å, where C had 4 C at 1.54 Å, and lies 0.3 Å off the site. At a charge of −1, with two unpaired electrons and 75% of the atoms' spin on one Br and two C, it has 4 C at 1.83 to 2.07 Å, where C had 4 C at 1.54 Å, and lies 0.3 Å off the site.", "The defect's own relaxation in HSE06 gained 0.01 eV at +3, 0.02 eV at +2, 0.01 eV at +1, 0.03 eV at 0, 0.01 eV at −1, 0.01 eV at −2 and 0.02 eV at −3.", "At a charge of 0 the defect can capture a hole from the valence-band top, which frees 3.05 eV. The atoms then move, by 2.2 amu^½ Å in mass-weighted distance, and give 0.61 eV to phonons, so the emission peaks at 2.44 eV. By the forces that set off that motion, the phonons' mean energy is 77 meV, and so the Huang–Rhys factor is 8.0. That makes the band 0.51 eV wide at half its height in the cold, and 0.54 eV at 300 K. The two states' parabolas cross 2.4 eV up, which is the classical barrier to capture without light. Any error in HSE06's gap passes into these energies. Stiff modes rule the phonons' mean energy, so the Huang–Rhys factor is a lower bound. In our one test, HSE06 put the emission of C in GaN 0.6 eV too low.", "HSE06 often makes so wide a gap too narrow, by a few tenths of an eV or, in the widest, by over 2 eV, so levels may lie further from one edge or both than is given, and one just inside the true gap may be missed.", "The functionals r²SCAN, HSE06 and DD-RSH-CAM agree that this defect can turn positive (a donor level) or negative (an acceptor level), and that it is stable at a charge of +3, +2, +1, 0 and −1. A level counts here however deep it is, and needn't dope the crystal. Of the levels that can be compared, (+3/+2) differs most: r²SCAN, HSE06 and DD-RSH-CAM put it 7%, 8% and 11% of the way up their gaps, and differ by 4% of the gap. These results aren't independent: each hybrid starts from r²SCAN's structures and spins and tries no other charge, and r²SCAN takes HSE06's band edges.", "Across a series of dopants on C's site in this crystal, r²SCAN, HSE06 and DD-RSH-CAM agree on the trend of the levels that all three give as values. Among 16 dopants, 226 pairs of those levels have the same charges and lie at least 5% of the gap apart in some functional, and all three put 226 of these pairs in the same order. That leaves out any level that one of them doesn't settle, on which they may agree less. On whether a dopant can turn positive, negative, both or neither anywhere in the gap, they agree for 14 of the 15 whose stable charges all three give.", "The remaining notes are on the crystal's structure and ground state.", "Another structure of this formula, a measured one (COD 1200018) in space group R-3m, whose strongest bonds, judged by their lengths, form layers, lies 113 meV per atom below the crystal."]}, "run_times": {"this_property": ["Our DFT code, r²SCAN single point (2 atoms, 9×9×9 k-mesh): 3 s on 4 vCPUs (AMD EPYC).", "Our DFT code, HSE06 single point with band energies (2 atoms, 432 k-points, bands at 2 k-points): 3 s on 16 vCPUs (Intel Xeon).", "Our DFT code, r²SCAN single point with band energies (2 atoms, 12×12×12 k-mesh, bands at 4 k-points): 2 s on 4 vCPUs (AMD EPYC).", "Our DFT code, r²SCAN DFPT Γ-point phonons, permittivity and Born charges with their ground state (2 atoms, 9×9×9 k-mesh, further k-points of its own for the field's response): 4 s on 4 vCPUs (AMD EPYC).", "pydefect, finite-size charge corrections, 42 runs: 1 to 3 s each on 4 vCPUs, summing to 88 s.", "Its runs, timed or not, include those on the perfect crystal, and the semilocal search for the defect's structures."]}}